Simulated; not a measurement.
{"formula": "Sn3Se2S", "space_group": "Immm", "property": "orbital make-up of the electronic states", "method": {"name": "r²SCAN+rVV10, with Löwdin's projections of the states", "program": "our DFT code", "known_error": "In our tests on 61 crystals, our DFT code and VASP agreed within 0.05 eV on a centre and 1 point on a share nine times in ten, but another choice of orbitals often changes a share by 10 to 60% of itself, and typically moves a centre by 0.1 eV, or by 0.3 for an early metal's d and 0.7 for a metal's p."}, "notes": ["Our DFT code projects the states on free atoms' orbitals, made orthogonal by Löwdin's method, and our own script averages over energy, so counts and shares are approximate.", "A shell's centre is the mean energy of the middle 80% of its filled states, over all its element's atoms, and its marks are the means around their 10% and 90% points. Its count includes its share of the bonds, so a formally empty shell has one too.", "Energies are from the Fermi level, and states are counted down to −17 eV. A shell may have gaps between its marks, so its centre is a mean and needn't be a level. Weight in a distant band can pull a mark far out, and the centre too.", "Densities of states are of both spins, and are converged to about 5%, except beside narrow peaks and in dips. Those at the Fermi level are averaged over about 0.1 eV, so beside a steep edge they take in its tail.", "The rest of the states lies in shells that aren't named, such as most elements' outer s, or in no orbital, as between the atoms.", "These states are calculated without spin–orbit coupling, which would split Se 4p and Sn 5p.", "The remaining notes are on the crystal's structure and ground state.", "The ground state's two gaps alone don't show whether spin–orbit coupling has inverted the bands."], "caution": "The crystal's structure or ground state is in some doubt; see the notes after the results.", "structure": {"cell": {"a": 4.182, "b": 5.924, "c": 12.55}, "sites": [["Sn", "2a", 0, 0, 0], ["Sn", "4i", 0, 0, 0.3397], ["Se", "4j", 0.5, 0, 0.1688], ["S", "2d", 0.5, 0, 0.5]], "relaxed_in": "r²SCAN+rVV10", "starting_structure": "a calculated one from the Alexandria database"}, "values": {"filled_shells": {"Sn 5s": {"electrons_per_atom": 1.9, "centre_eV": -6.38, "lower_mark_eV": -9.4, "upper_mark_eV": -1.3}, "Sn 5p": {"electrons_per_atom": 1.7, "centre_eV": null, "lower_mark_eV": null, "upper_mark_eV": -1.6}, "Se 4p": {"electrons_per_atom": 4.5, "centre_eV": -3.74, "lower_mark_eV": -7.2, "upper_mark_eV": -1.4}, "S 3p": {"electrons_per_atom": 4.6, "centre_eV": -3.89, "lower_mark_eV": -7.1, "upper_mark_eV": -1.7}}, "states_at_the_fermi_level_per_eV_per_atom": 0.012, "mean_states_per_eV_per_atom_in_ranges_from_the_fermi_level": {"−1.5 to 0 eV": 0.32, "−0.3 to 0 eV": 0.032, "0 to 0.3 eV": 0.035, "0 to 1.5 eV": 0.36}, "shares_at_the_fermi_level_percent": {"Sn 5p": 55, "Se 4p": 12, "Sn 5s": 11, "S 3p": 5, "the rest": 17}, "states_at_the_fermi_level_per_eV_per_atom_of_its_element": {"Sn 5s": 0.003, "Sn 5p": 0.013, "Se 4p": 0.004, "S 3p": 0.004}}, "ground_state": {"method": "r²SCAN+rVV10", "program": "our DFT code", "energy_above_hull_meV_per_atom": 63, "magnetic_order": "none"}, "notes_on_the_results": {"notes": ["Part of Sn 5p lies far down, among the s bands, which pull its lower mark down to −13.5 eV, and can pull its centre too, which comes out at −4.97 eV, so neither is given as a value.", "Within 1.5 eV of the Fermi level the density of states, per eV and atom and averaged over about 0.1 eV, is highest (0.75) at +1.35 eV. Within 1.5 eV of the Fermi level it is lowest (0.007) at +0.05 eV.", "The remaining notes are on the crystal's structure and ground state.", "The ground state's bands, in r²SCAN+rVV10, touch or overlap only slightly, and that functional can close a real gap."]}, "run_times": {"this_property": ["Our DFT code, r²SCAN+rVV10 single point with density of states (6 atoms, 8×8×8 k-mesh, 17×17×17 k-mesh for the density of states): 28 s on 16 vCPUs (AMD EPYC)."]}}